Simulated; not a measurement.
{"material": "amorphous SiO₂/largely crystalline HfO₂ with an oxide layer of 75% Mg and 25% Ga", "family": "dipole layers between amorphous silica and largely crystalline hafnia", "design": {"dopant": "Ga", "codopant": "Mg", "share": 75}, "added_cations_1e14_per_cm2": {"Ga": 1.81, "Mg": 5.44}, "method": "Learned potentials made this structure. NEP89 quenched the two films, and PET-MAD relaxed them, and then, with every mass set to 25 u, melted the middle of the stack at 5000 K, held it at 3200 K for 4.5 ps, cooled it to 1400 K in 9 ps and then to 100 K, and relaxed it. r²SCAN at 500 eV (PAW, Γ point, dipole correction) then relaxed it for up to 12 steps, towards 0.12 eV/Å. Atoms tagged 0 stayed where the potentials put them, and those tagged 2 moved as one body. The undoped stacks' and crystalline oxides' values were calculated beforehand in the DFT code, with the same PAW files. A threshold shift is the vacuum step of a blank, which is the same stack with a layer of HfO₂, less this stack's.", "check_against_measurements": "This method missed its check: for six elements, differences between mean shifts were 0.32 V off, where 0.25 was allowed and predicting no change gives 0.44. That supports a large change's direction, and not its size. The other quantities are unchecked. No measured shift was compared for Ga.", "limits": "There is no silicon channel, gate metal or fixed charge, and the layer was put at the interface by hand. The potentials have no explicit long-range electrostatics. PET-MAD's energies favour large dipoles more than r²SCAN's do, so it probably exaggerates differences between layers. The slab's free faces can set its gap. The melt's height is fixed by an assumed volume for each oxide, which the added thickness mostly repeats.", "note": "This is one small glass. Its step scatters from glass to glass by 0.6 to 1.2 V, depending on the layer, so only the mean of many is a prediction. A state's shares are as the DFT code divides it among the atoms, and another division would give other shares.", "zero_of_the_shifts": "The blank only adds HfO₂ to HfO₂, which should shift nothing, yet its vacuum step lies 0.26 ± 0.05 V from that of the stack with no layer, for an unknown cause. So the zero of these shifts is unsure by about that much, and those from the blank were mostly more negative than the measured ones. This layer's mean shift is negative from the blank and positive from the stack with no layer, so the calculation doesn't show which way it moves a threshold.", "threshold_shift_of_all_cells_V": {"mean": -0.257, "standard_error": 0.077, "cells": 128, "mean_from_the_stack_with_no_layer": 0.007}, "r2SCAN": {"vacuum_step_hafnia_less_silica_eV": -1.564, "slab_gap_eV": 3.975, "highest_filled_state_shares": {"O": 0.94, "Si": 0.04, "Hf": 0.0, "Ga": 0.0, "Mg": 0.02}, "lowest_empty_state_shares": {"O": 0.4, "Si": 0.0, "Hf": 0.6, "Ga": 0.0, "Mg": 0.0}, "threshold_shift_V": 0.141, "largest_force_left_eV_per_angstrom": 0.116, "dopants": {"Ga": {"effective_coordination_number": 4.64, "oxygen_bond_angstrom": 1.95, "share_of_its_oxygens_on_Si": 0.38, "share_of_its_oxygens_on_Hf": 0.62}, "Mg": {"effective_coordination_number": 4.57, "oxygen_bond_angstrom": 2.049, "share_of_its_oxygens_on_Si": 0.61, "share_of_its_oxygens_on_Hf": 0.52}}, "Si_O_Si_bridges": 40, "oxygens_on_one_Si": 16, "O_O_bonds": 0}, "structure_from_the_learned_potentials": {"cell_angstrom": [10.5, 10.5, 28.0], "elements": "O O Si O O O O O O Si Si O Si Si Si O O O Si O O O Si O O O Si Si O O Si O O O Si O Si O O Si O O O O O Si O Si O Si Si O O Si Si Si O O O O O Si O O O O Si Si O O O O Hf Hf O Hf O O Hf O Hf O O Hf Hf O Hf O Hf O O O O O O Hf O O O O O Hf O Hf O O Hf Hf O O Hf O O O O O O O O O Hf O O O O Hf O O Hf Hf Hf O O Hf O Hf Hf O O O O O Hf O Ga Mg Mg Ga O O Mg Mg O O O O Mg Mg O O O", "tags": "10000100011111010100010000011110100100011101110110011100100100010010101011121212111122212122221111112211112121212221212212112212111122222222112211111111111111111", "positions_angstrom": [[4.94, 4.6, 9.994], [2.27, 1.735, 8.282], [4.449, 5.534, 6.085], [8.019, 7.15, 5.092], [8.524, 3.012, 6.317], [2.698, 6.27, 10.256], [5.318, 6.712, 5.344], [0.569, 9.319, 8.532], [6.514, 10.289, 7.582], [2.857, 0.74, 9.5], [2.142, 0.742, 13.859], [5.815, 8.693, 9.582], [0.4, 1.069, 11.451], [7.569, 9.449, 15.454], [6.81, 8.898, 8.4], [5.885, 2.311, 15.299], [5.598, 1.404, 5.719], [8.373, 9.065, 9.08], [6.651, 0.181, 5.984], [6.735, 7.722, 7.29], [9.37, 0.597, 7.736], [3.364, 0.298, 12.92], [8.494, 4.187, 7.429], [1.124, 5.967, 8.208], [9.398, 8.479, 6.783], [2.342, 7.92, 7.061], [1.857, 1.486, 6.694], [9.821, 3.712, 10.09], [4.164, 0.979, 10.476], [9.161, 6.485, 13.303], [6.54, 1.436, 14.107], [7.057, 4.287, 8.13], [5.706, 1.475, 12.692], [2.818, 5.676, 5.991], [5.484, 4.293, 8.474], [10.084, 2.222, 10.704], [4.62, 2.615, 6.217], [8.17, 0.663, 5.548], [8.886, 5.684, 7.013], [6.049, 8.225, 11.127], [9.042, 9.447, 14.707], [3.725, 5.192, 12.391], [1.88, 10.378, 6.463], [5.114, 6.93, 11.27], [8.602, 4.45, 10.763], [1.109, 6.033, 9.858], [4.791, 5.529, 7.68], [9.101, 5.658, 14.64], [1.196, 10.031, 14.348], [1.972, 9.331, 7.696], [1.638, 6.504, 6.741], [8.108, 1.94, 14.007], [9.932, 10.356, 11.896], [4.1, 5.705, 10.912], [9.27, 1.555, 6.413], [6.573, 7.714, 5.67], [0.733, 4.52, 10.324], [0.367, 1.914, 6.136], [4.869, 4.063, 5.485], [5.402, 9.487, 11.928], [4.868, 2.918, 7.819], [9.285, 6.987, 6.131], [3.149, 9.836, 8.688], [7.606, 7.872, 11.378], [9.59, 3.572, 8.457], [6.321, 9.27, 5.198], [4.674, 0.44, 11.964], [9.541, 9.507, 8.039], [1.638, 0.578, 10.548], [3.066, 2.214, 5.897], [10.458, 7.046, 10.471], [0.346, 6.641, 5.739], [5.118, 4.204, 18.85], [8.345, 3.982, 18.806], [10.21, 3.1, 18.756], [3.097, 0.61, 21.371], [6.63, 2.917, 19.034], [8.346, 9.702, 20.892], [4.718, 9.543, 18.731], [6.595, 7.297, 22.905], [0.271, 8.316, 14.902], [8.262, 2.585, 17.137], [10.154, 8.396, 19.181], [2.962, 6.048, 14.026], [10.096, 5.858, 21.382], [3.092, 4.484, 22.856], [8.35, 3.193, 22.478], [1.401, 5.994, 17.465], [4.848, 8.445, 22.476], [5.258, 7.736, 17.959], [1.348, 6.974, 21.09], [4.845, 1.729, 21.085], [4.847, 6.976, 21.087], [3.094, 9.734, 22.839], [8.043, 7.788, 18.079], [8.348, 9.61, 18.776], [9.888, 0.441, 19.046], [6.545, 0.015, 19.218], [4.498, 2.785, 17.532], [8.45, 5.393, 17.445], [10.095, 7.296, 22.905], [3.096, 5.857, 21.382], [3.082, 0.403, 19.196], [1.316, 4.432, 18.744], [6.587, 10.365, 14.55], [10.243, 1.933, 15.635], [6.596, 5.86, 21.379], [3.052, 1.399, 17.186], [10.1, 2.043, 22.898], [2.899, 4.411, 15.036], [8.346, 8.448, 22.477], [3.248, 5.309, 19.145], [8.351, 4.452, 20.899], [1.35, 1.728, 21.08], [1.342, 9.7, 20.892], [5.077, 5.291, 17.014], [6.599, 9.74, 22.848], [4.698, 0.169, 17.129], [4.852, 9.701, 20.893], [10.101, 4.486, 22.856], [1.23, 9.547, 18.678], [3.096, 2.04, 22.905], [1.898, 3.137, 17.359], [10.123, 4.374, 14.851], [4.842, 4.45, 20.899], [4.846, 3.193, 22.48], [0.652, 8.484, 16.86], [6.597, 4.487, 22.85], [3.433, 6.739, 17.423], [6.784, 6.575, 17.038], [9.967, 6.908, 17.772], [1.229, 0.546, 17.366], [8.345, 6.977, 21.088], [10.098, 0.609, 21.372], [6.596, 2.046, 22.901], [1.347, 8.444, 22.476], [6.596, 0.611, 21.373], [3.099, 7.294, 22.908], [10.096, 9.738, 22.847], [8.348, 1.728, 21.085], [6.604, 5.55, 19.213], [2.642, 1.628, 15.133], [1.349, 3.192, 22.478], [1.347, 4.448, 20.897], [8.668, 3.163, 15.37], [8.761, 6.15, 11.5], [6.401, 1.554, 17.311], [10.144, 1.691, 17.495], [6.956, 7.967, 15.634], [2.897, 8.375, 18.535], [4.618, 3.72, 15.727], [9.374, 8.725, 10.972], [3.634, 7.142, 15.535], [1.326, 7.041, 13.842], [1.023, 1.607, 12.933], [9.577, 6.822, 15.739], [1.268, 3.312, 15.377], [9.762, 0.7, 14.026], [10.13, 5.568, 19.321], [7.691, 4.906, 15.071], [7.804, 10.267, 16.883]]}, "structure_after_r2SCAN": {"cell_angstrom": [10.5, 10.5, 28.0], "elements": "O O Si O O O O O O Si Si O Si Si Si O O O Si O O O Si O O O Si Si O O Si O O O Si O Si O O Si O O O O O Si O Si O Si Si O O Si Si Si O O O O O Si O O O O Si Si O O O O Hf Hf O Hf O O Hf O Hf O O Hf Hf O Hf O Hf O O O O O O Hf O O O O O Hf O Hf O O Hf Hf O O Hf O O O O O O O O O Hf O O O O Hf O O Hf Hf Hf O O Hf O Hf Hf O O O O O Hf O Ga Mg Mg Ga O O Mg Mg O O O O Mg Mg O O O", "tags": "10000100011111010100010000011110100100011101110110011100100100010010101011121212111122212122221111112211112121212221212212112212111122222222112211111111111111111", "positions_angstrom": [[4.932, 4.528, 9.98], [2.27, 1.735, 8.282], [4.449, 5.534, 6.085], [8.019, 7.15, 5.092], [8.524, 3.012, 6.317], [2.667, 6.184, 10.291], [5.318, 6.712, 5.344], [0.569, 9.319, 8.532], [6.514, 10.289, 7.582], [2.778, 0.714, 9.503], [1.925, 0.081, 13.742], [5.809, 8.568, 9.545], [0.295, 0.952, 11.434], [7.303, 8.776, 15.306], [6.81, 8.898, 8.4], [5.739, 1.674, 15.404], [5.598, 1.404, 5.719], [8.365, 9.06, 9.072], [6.651, 0.181, 5.984], [6.735, 7.722, 7.29], [9.37, 0.597, 7.736], [3.119, -0.322, 12.738], [8.494, 4.187, 7.429], [1.124, 5.967, 8.208], [9.398, 8.479, 6.783], [2.342, 7.92, 7.061], [1.857, 1.486, 6.694], [9.78, 3.656, 10.096], [4.033, 0.904, 10.54], [9.041, 6.06, 13.297], [6.3, 0.868, 14.132], [7.057, 4.287, 8.13], [5.336, 1.171, 12.855], [2.818, 5.676, 5.991], [5.484, 4.293, 8.474], [10.047, 2.199, 10.785], [4.62, 2.615, 6.217], [8.17, 0.663, 5.548], [8.886, 5.684, 7.013], [6.023, 8.076, 11.083], [8.756, 8.814, 14.52], [3.736, 4.923, 12.329], [1.88, 10.378, 6.463], [5.081, 6.8, 11.265], [8.515, 4.355, 10.713], [1.087, 5.976, 9.857], [4.791, 5.529, 7.68], [8.847, 5.033, 14.502], [0.883, 9.391, 14.089], [1.972, 9.331, 7.696], [1.638, 6.504, 6.741], [7.854, 1.333, 13.91], [9.778, 10.239, 11.772], [4.071, 5.586, 10.906], [9.27, 1.555, 6.413], [6.573, 7.714, 5.67], [0.687, 4.473, 10.332], [0.367, 1.914, 6.136], [4.869, 4.063, 5.485], [5.394, 9.348, 11.846], [4.868, 2.918, 7.819], [9.285, 6.987, 6.131], [3.149, 9.836, 8.688], [7.585, 7.737, 11.34], [9.59, 3.572, 8.457], [6.321, 9.27, 5.198], [4.46, 0.156, 11.948], [9.541, 9.507, 8.039], [1.505, 0.511, 10.472], [3.066, 2.214, 5.897], [10.422, 6.974, 10.467], [0.346, 6.641, 5.739], [4.896, 3.391, 18.718], [8.11, 3.167, 18.659], [9.978, 2.254, 18.655], [2.854, -0.32, 21.235], [6.39, 2.074, 18.837], [8.103, 8.771, 20.757], [4.48, 8.699, 18.582], [6.352, 6.366, 22.77], [-0.049, 7.618, 14.732], [8.083, 1.809, 16.994], [9.918, 7.547, 19.05], [2.746, 5.395, 13.957], [9.853, 4.927, 21.247], [2.849, 3.553, 22.72], [8.107, 2.263, 22.343], [1.161, 5.182, 17.339], [4.604, 7.514, 22.341], [5.038, 6.91, 17.819], [1.104, 6.043, 20.954], [4.602, 0.798, 20.95], [4.604, 6.046, 20.952], [2.851, 8.804, 22.703], [7.8, 6.967, 17.898], [8.112, 8.762, 18.641], [9.653, -0.423, 18.918], [6.308, -0.853, 19.101], [4.139, 2.011, 17.473], [8.223, 4.57, 17.284], [9.852, 6.366, 22.769], [2.853, 4.926, 21.247], [2.814, -0.461, 19.056], [1.075, 3.595, 18.598], [6.316, 9.77, 14.474], [10.027, 1.244, 15.472], [6.352, 4.93, 21.244], [2.801, 0.582, 17.095], [9.857, 1.113, 22.763], [2.638, 3.674, 14.837], [8.103, 7.517, 22.342], [3.006, 4.461, 19.024], [8.108, 3.522, 20.764], [1.107, 0.797, 20.945], [1.099, 8.769, 20.756], [4.859, 4.484, 16.884], [6.356, 8.809, 22.713], [4.476, -0.618, 17.023], [4.609, 8.77, 20.757], [9.858, 3.555, 22.721], [0.972, 8.725, 18.51], [2.853, 1.11, 22.77], [1.605, 2.344, 17.172], [9.832, 3.713, 14.646], [4.599, 3.519, 20.764], [4.603, 2.262, 22.345], [0.39, 7.735, 16.702], [6.354, 3.556, 22.715], [3.213, 5.917, 17.335], [6.576, 5.792, 16.784], [9.743, 6.086, 17.656], [0.956, -0.242, 17.218], [8.102, 6.046, 20.952], [9.855, -0.322, 21.237], [6.353, 1.116, 22.766], [1.104, 7.513, 22.341], [6.353, -0.32, 21.238], [2.856, 6.363, 22.773], [9.853, 8.807, 22.712], [8.105, 0.797, 20.95], [6.404, 4.686, 19.1], [2.512, 0.828, 15.059], [1.106, 2.262, 22.343], [1.104, 3.518, 20.762], [8.446, 2.513, 15.272], [8.671, 6.036, 11.456], [6.19, 0.752, 17.232], [9.928, 0.92, 17.329], [6.695, 7.288, 15.456], [2.656, 7.555, 18.384], [4.283, 2.934, 15.652], [9.322, 8.605, 10.864], [3.445, 6.403, 15.474], [1.147, 6.432, 13.746], [0.957, 1.232, 12.964], [9.325, 6.118, 15.661], [1.02, 2.573, 15.153], [9.514, 0.077, 13.87], [9.874, 4.702, 19.18], [7.408, 4.357, 14.919], [7.576, 9.504, 16.77]]}, "run_times": ["melt and quench of 2 cells with the learned potential PET-MAD, 64 runs (161 atoms): 2,047 to 5,762 s each on 4 vCPUs (AMD EPYC, Intel Xeon).", "r²SCAN relaxation, 128 runs (161 atoms): 95 to 1,109 s each on 16 vCPUs (AMD EPYC, Intel Xeon).", "HSE06 single point, 4 runs (161 atoms): 437 to 727 s each on 16 vCPUs (AMD EPYC, Intel Xeon)."]}